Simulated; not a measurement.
{"formula": "Sr2CoRuO6", "space_group": "C2/m", "property": "orbital make-up of the electronic states", "method": {"name": "r²SCAN+U (U = 2.3 eV on Co), with Löwdin's projections of the states", "program": "our DFT code", "known_error": "In our tests on eleven compounds of Cr to Ni, VASP's U, which acts on other orbitals than our DFT code's, gave the d states 1 to 9 points more of the valence edge, in one made the lowest empty state another band's, and moved the d states' centre up by up to 0.4 eV and the anion's p down by up to 0.6 in the five where those were compared, while another choice of orbitals often changes a share by 10 to 60% of itself."}, "notes": ["Our DFT code projects the states on free atoms' orbitals, made orthogonal by Löwdin's method, and our own script averages over energy, so counts and shares are approximate.", "A shell's centre is the mean energy of the middle 80% of its filled states, over all its element's atoms, and its marks are the means around their 10% and 90% points. Its count includes its share of the bonds, so a formally empty shell has one too.", "What a shell has below the lowest energy that is counted, as in the 2s bands of N, O and F, is left out, so its count can be short.", "Energies are from the valence-band top, and states are counted down to −12 eV. A shell may have gaps between its marks, so its centre is a mean and needn't be a level. Weight in a distant band can pull a mark far out, and the centre too.", "The U lowers the filled states of the shell that it acts on and raises the empty ones, so these figures depend on its size.", "The shares of the highest filled and the lowest empty state are means over any states that are degenerate with them. Those within 0.3 eV can differ, since a flatter band nearby can outweigh that state.", "The rest of the states lies in shells that aren't named, such as most elements' outer s, or in no orbital, as between the atoms. Most metals' empty p shells aren't projected on, so their neighbours' counts and shares take in part of that weight.", "The empty d shell of Sr is projected on for the shares, and not for the counts.", "The d shell of Sr is wide enough to take in part of the neighbours' states, so its weight in the filled states can be too high.", "The remaining notes are on the crystal's structure and ground state.", "A non-collinear magnetic order, of which none was calculated, may be lower.", "r²SCAN+U can choose the wrong magnetic order, or give one to a crystal that really has none.", "With a U, an order of the d orbitals can distort a crystal far more than it really does."], "caution": "The crystal's structure or ground state is in some doubt; see the notes after the results.", "structure": {"cell": {"a": 7.563, "b": 8.01, "c": 5.456, "beta": 133.59}, "sites": [["Sr", "4g", 0, 0.2493, 0], ["Co", "2c", 0, 0, 0.5], ["Ru", "2d", 0, 0.5, 0.5], ["O", "4h", 0, 0.2575, 0.5], ["O", "4i", 0.2135, 0, 0.4365], ["O", "4i", 0.2884, 0, 0.0131]], "relaxed_in": "r²SCAN+U (U = 2.3 eV on Co)", "starting_structure": "a calculated one from the Materials Project"}, "values": {"filled_shells": {"Co 3d": {"electrons_per_atom": 6.8, "centre_eV": -5.36, "lower_mark_eV": -7.5, "upper_mark_eV": -1.9}, "Ru 4d": {"electrons_per_atom": 5.6, "centre_eV": -4.47, "lower_mark_eV": -6.6, "upper_mark_eV": -0.5}, "O 2p": {"electrons_per_atom": 5.1, "centre_eV": -3.05, "lower_mark_eV": -6.1, "upper_mark_eV": -1.0}}, "shares_within_0.3_eV_of_the_valence_band_top_percent": {"O 2p": 57, "Ru 4d": 38, "Sr 4d": 3, "the rest": 2}, "shares_within_0.3_eV_of_the_conduction_band_bottom_percent": {"Co 3d": 62, "O 2p": 22, "Ru 4d": 14, "Sr 4d": 1, "the rest": 1}, "shares_of_the_highest_filled_state_percent": {"O 2p": 59, "Ru 4d": 37, "Sr 4d": 2, "the rest": 2}, "shares_of_the_lowest_empty_state_percent": {"Co 3d": 65, "O 2p": 20, "Ru 4d": 13, "Sr 4d": 1, "the rest": 1}}, "ground_state": {"method": "r²SCAN+U", "program": "our DFT code", "energy_above_hull_meV_per_atom": 0, "magnetic_order": "antiferromagnetic", "kind_of_order_is_decided_in_this_method": false}, "notes_on_the_results": {"notes": ["The remaining notes are on the crystal's structure and ground state.", "The crystal's relaxation began in space group R-3 with 10 atoms in the primitive cell, and didn't keep that symmetry.", "The electrons with a U may settle in several states, and this is the lowest that a search found in this cell.", "The crystal has moments on Ru, which has no U, and in our tests on such compounds the gap in r²SCAN+U was typically a third of HSE06's.", "The ground state leaves out spin–orbit coupling, which is strong on Ru, and can change or remove the moments, and with them the order and any gap."]}, "run_times": {"this_property": ["Our DFT code, r²SCAN+U single point with density of states, 2 runs (20 atoms, 100 k-points, 800-point k-mesh for the density of states, spin-polarised): 2.8 to 2.9 min each on 16 vCPUs (AMD EPYC).", "Of these, the runs added for the analysis of the shells (methods run: r²SCAN+U) used 45 vCPU-minutes.", "Of these, the runs added for the analysis of the band edges (methods run: r²SCAN+U) used 46 vCPU-minutes.", "A calculation may also rest on runs that weren't added for it."]}}